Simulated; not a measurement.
{"formula": "Ba3CaAl8", "space_group": "R3m", "property": "optical response and colour of a metal", "method": {"name": "r²SCAN", "program": "dft", "known_error": "In our tests on 21 metals, its reflectance near 633 nm missed the measured one by 4 percentage points in the median, but by 19 to 28 in copper, TiN and AuAl₂, and in an earlier test by 38 in VN."}, "notes": ["The spectrum is that of independent particles, without local fields or spin–orbit coupling. The free electrons' damping isn't calculated, but taken as 0.1 eV. The transitions between bands are smeared by 0.1 eV, and their lifetimes, which would smooth peaks and dips, are left out.", "A reflectance is a flat surface's at normal incidence, and the colour is that of its mirror reflection in daylight. They and ε are means over polarisations. The film is free-standing and has that mean ε, and the sunlight is AM1.5G. The sphere is far smaller than the wavelength, and a value for a range is a mean over photon energy.", "The lowest plasmon is taken as the first energy at which ε₁ rises through zero with an ε₂ under 2, or under 5 if that zero is sharp. The strongest peak of energy loss can lie far higher. Over 8 eV ε₁ often grazes zero, so the plasmon can be many eV wide, and another zero could have counted. Its energy hasn't been tested against measurement."], "values": {"unscreened_plasma_energy_of_free_electrons_eV": 4.48, "least_unscreened_plasma_energy_over_polarisations_eV": 4.38, "polarisation_of_plasmon_and_onset": "none, as they are those of the mean ε", "lowest_plasmon_eV": 11.47, "interband_onset_eV": null, "reflectance_percent": {"450 nm": 58, "550 nm": 59, "633 nm": 63, "650 nm": 64}, "permittivity_at_633_nm": {"ε1": -8.6, "ε2": 19}, "interband_ε2": {"0.5 eV": 64, "0.75 eV": 55, "1 eV": 32, "1.25 eV": 28, "1.5 eV": 29, "2 eV": 18, "3 eV": 13, "5 eV": 4.8}, "plasmonic_quality_−ε1/ε2_at_633_nm": 0.46, "colour_CIELAB": {"L*": 81, "a*": 1, "b*": 1, "C*": 2}, "sunlight_absorbed_by_an_opaque_piece_percent": 36, "daylight_through_a_10_nm_film_percent": 24, "width_of_hyperbolic_range_eV": 0.0, "absorption_of_a_small_sphere_in_water_um2_per_um3": {"400 to 700 nm": 16, "700 to 1350 nm": 4.8}, "mean_interband_ε2_from_800_to_2500_nm": 40}, "structure": {"cell": {"a": 5.925, "c": 29.11}, "sites": [["Ba", "3a", 0, 0, 0], ["Ba", "3a", 0, 0, 0.125], ["Ba", "3a", 0, 0, 0.5], ["Ca", "3a", 0, 0, 0.6252], ["Al", "3a", 0, 0, 0.3132], ["Al", "3a", 0, 0, 0.8115], ["Al", "9b", 0.1667, 0.8333, 0.8979], ["Al", "9b", 0.1671, 0.8329, 0.3938]], "relaxed_in": "r²SCAN", "starting_structure": "a calculated one from the Alexandria database"}, "ground_state": {"method": "r²SCAN", "program": "dft", "energy_above_hull_meV_per_atom": 71, "magnetic_order": "none"}, "notes_on_the_results": {"notes": ["The free electrons' plasma energy is 4.48 eV (4.5 across c and 4.4 along c). With the transitions between bands, the lowest plasmon lies at 11.47 eV, where the mean ε₁ rises through zero and ε₂, with the free electrons' part, is 0.24.", "The mean ε₂ of the transitions between bands is already over 1 at 0.3 eV, the lowest energy that is looked at, so no onset is given. A clear window, in which it stays under 1 just above the plasmon, is looked for only where the plasmon lies under 5 eV.", "The absorption of a small sphere of it in water has no strong, clear peak between 0.5 and 5 eV, but rises to 94 μm² per μm³ by 5 eV. The sphere's plasmon needs ε₁ near −3.5 and a small ε₂."]}, "run_times": {"this_property": ["r²SCAN single point with independent-particle optics (12 atoms, 242 k-points, 121-point k-mesh for the optics, 138 bands, k·p interpolation between the k-points): 86 s on 4 vCPUs (AMD EPYC)."]}}